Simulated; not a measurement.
{"formula": "CdZnTe2", "space_group": "P3m1", "property": "dielectric response", "method": {"name": "r²SCAN perturbation theory for the field, and r²SCAN+rVV10 finite displacements for the vibrations, at 0 K", "program": "dft", "known_error": "In our tests against measurements, in r²SCAN, electronic permittivities of main-group and closed-shell compounds were typically 4% too high (65 crystals), and static ones under 20 were 4% off (85, mostly measured at room temperature)."}, "notes": ["In our tests on crystals that have gaps under 1.5 eV and no Pb or Bi, the electronic permittivity was up to 40% off.", "The indices and the reflectance, at normal incidence, hold well below the gap and above the vibrations, and the polarisability is by Clausius and Mossotti's relation. A single permittivity is a mean over directions, and the single index and the reflectance follow from the mean electronic permittivity. The principal indices are listed lowest first, and the birefringence is their spread.", "Tensors have x along a and y in the plane of a and b, and a Born tensor is that of the atom at its site's listed position, with a row for each direction of the field. An element's sites are numbered in the structure's order.", "The listed frequencies are harmonic, at Γ and transverse, with each degenerate set given once. Stability away from Γ wasn't calculated.", "The static permittivity is for a cell that keeps its shape, so it leaves out any part from a piezoelectric strain.", "The values leave out spin–orbit coupling.", "The remaining notes are on the crystal's structure and ground state.", "The gap in r²SCAN+rVV10 is typically 20 to 30% too narrow, by our tests.", "With spin–orbit coupling a gap in r²SCAN+rVV10 is usually too narrow, so it needn't be nearer the real one than the gap without."], "caution": "Some of these results are doubtful; see the notes after them.", "structure": {"cell": {"a": 4.434, "c": 7.355}, "sites": [["Cd", "1a", 0, 0, 0], ["Zn", "1b", "1/3", "2/3", 0.4924], ["Te", "1a", 0, 0, 0.3819], ["Te", "1b", "1/3", "2/3", 0.8508]], "relaxed_in": "r²SCAN+rVV10", "starting_structure": "a calculated one from the Alexandria database"}, "values": {"static_permittivity": 10.2, "electronic_permittivity": 7.53, "ionic_permittivity": 2.7, "refractive_index": 2.74, "principal_refractive_indices": [2.729, 2.729, 2.774], "birefringence": 0.045, "reflectance_below_the_gap": 0.217, "electronic_polarisability_Å3_per_formula_unit": 20.5, "static_permittivity_tensor": [[10.1, 0, 0], [0, 10.1, 0], [0, 0, 10.5]], "electronic_permittivity_tensor": [[7.45, 0, 0], [0, 7.45, 0], [0, 0, 7.69]], "born_charges_e": [{"site": "Cd", "mean": 2.09, "tensor": [[1.99, 0, 0], [0, 1.99, 0], [0, 0, 2.28]]}, {"site": "Zn", "mean": 2.07, "tensor": [[2.08, 0, 0], [0, 2.08, 0], [0, 0, 2.06]]}, {"site": "Te1", "mean": -2.07, "tensor": [[-2.13, 0, 0], [0, -2.13, 0], [0, 0, -1.96]]}, {"site": "Te2", "mean": -2.09, "tensor": [[-1.95, 0, 0], [0, -1.95, 0], [0, 0, -2.39]]}], "infrared_active_frequencies_cm-1": [32, 126, 150, 152, 160, 176], "permittivity_that_each_adds": [0.02, 0.05, 0.46, 0.42, 1.3, 0.45], "other_optical_frequencies_cm-1": [], "highest_polar_longitudinal_frequency_cm-1": 196}, "ground_state": {"method": "r²SCAN+rVV10", "program": "dft", "energy_above_hull_meV_per_atom": 25, "magnetic_order": "none"}, "notes_on_the_results": {"notes": ["The least direct gap is only 1.25 eV in r²SCAN, whose gaps are usually too narrow, so the electronic permittivity and the figures that follow from it may be too large. In our tests r²SCAN's ε∞ was 7% above measurement in GaAs, but 29% in Cu₂O, whose band edge has d states.", "Of the 2.70 that the ions add to the mean permittivity, 1.30 comes from the vibration at 160 cm⁻¹ (kinetic energy 63% Zn and 35% Te), 0.46 from that at 150 cm⁻¹ (51% Te and 48% Cd) and 0.45 from that at 176 cm⁻¹ (69% Zn and 31% Te). The polar vibrations' mean frequency, weighted by what each adds and taken over inverse squares, is 159 cm⁻¹. That leaves out those under 150 cm⁻¹, which together add only 0.07.", "The lowest optical vibration's kinetic energy is 55% Te, 24% Cd and 21% Zn, and the highest one's 69% Zn and 31% Te.", "The remaining notes are on the crystal's structure and ground state.", "Another structure of this formula, one from the Materials Project in space group I-42d, lies 22 meV per atom below the crystal."]}, "run_times": {"this_property": ["r²SCAN+rVV10 finite-difference Γ-point phonons with their ground state (4 atoms, 240 k-points): 27 s on 16 vCPUs (AMD EPYC).", "r²SCAN DFPT permittivity and Born charges with their ground state (4 atoms, 240 k-points, 756-point k-mesh for the density and further k-points of its own for the field's response): 84 s on 4 vCPUs (AMD EPYC).", "Together these used 13 vCPU-minutes."]}}